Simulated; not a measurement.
{"formula": "V2WO8", "space_group": "Cm", "property": "doping limits", "method": {"name": "r²SCAN supercells of the charged native defects, at one k-point, corrected for their size, and set against HSE06's band edges", "program": "VASP 6.6.1, with our DFT code for the band edges and the permittivity, and pydefect 0.10.1 for the correction", "known_error": "Where two crystals' limits differed by 0.75 eV or more, the one with the lower value had reached the higher measured carrier density in 26 of 26 p-type pairs, mostly against three oxides, and 36 of 47 n-type ones, and in wide gaps the limits can be too hopeful by 0.7 eV or more."}, "notes": ["The limits are from vacancies of V, W and O; interstitial V, W and O; the antisites O on V, O on W, V on O, W on O, W on V and V on W. Of the sites of O, only three were calculated. Net charges are in brackets, with any spin. With its electrons paired, each is taken at its usual charges, or, if it has none, at growing charges of both signs, up to one that is too great for it, and beyond 4 only as far as its ions' full charges lead. Unpaired electrons are tried where one of those states has a level for them. A listed state needn't be the defect's stable one anywhere in the gap, and at a high charge may include carriers that the host traps beside it. The supercell has 99 atoms, and its images lie 11.0 Å apart. There, at one mean-value k-point, away from Γ, VASP relaxed 117 defect structures with PBEsol, and then, with r²SCAN, each defect's best at each charge that it held. A relaxation stops, often at its first step in the second functional, once it is predicted to gain under 4 meV more in the first or 8 meV in the second, and that gain is counted. One that runs out of steps may have up to 50 meV left. The size correction (after Kumagai and Oba) uses a static permittivity of 6 to 127 by axis.", "A limit is the Fermi level at which the first of these native defects costs nothing, and says nothing of whether a dopant dissolves or is shallow.", "The remaining notes are on the crystal's structure and ground state.", "The gap in r²SCAN is typically 20 to 30% too narrow, by our tests."], "structure": {"cell": {"a": 18.967, "b": 3.665, "c": 4.107, "beta": 90.12}, "sites": [["V", "2a", 0, 0, 0], ["V", "2a", 0.3792, 0, 0.2066], ["W", "2a", 0.1899, 0, 0.0252], ["O", "2a", 0.0007, 0, 0.6158], ["O", "2a", 0.0908, 0, 0.0978], ["O", "2a", 0.1898, 0, 0.6052], ["O", "2a", 0.2884, 0, 0.1023], ["O", "2a", 0.3777, 0, 0.5907], ["O", "2a", 0.4806, 0, 0.0955], ["O", "2a", 0.6894, 0, 0.1147], ["O", "2a", 0.8981, 0, 0.112]], "relaxed_in": "r²SCAN", "starting_structure": "a calculated one from the Alexandria database"}, "values": {"host_band_gap_eV": 2.67, "p_type_limit_above_valence_band_eV": 2.17, "n_type_limit_below_conduction_band_eV": 0.12, "growth_for_these_limits": "the best for each doping"}, "ground_state": {"method": "r²SCAN", "program": "our DFT code", "energy_above_hull_meV_per_atom": 25, "magnetic_order": "none"}, "notes_on_the_results": {"notes": ["Aligned by the mean electrostatic potential, HSE06's valence-band top lies 0.68 eV below r²SCAN's, and its conduction-band bottom 0.43 eV above r²SCAN's, whose gap is 1.55 eV with the supercell's settings. These values leave out spin–orbit coupling, which hardly changes the ground state's gap. HSE06 can make a gap this wide too narrow, and both limits too hopeful. In our tests the limits were up to 0.7 eV too hopeful in main-group oxides and nitrides, and the gaps fell shortest in salts, while those of titanates and a tantalate were about right. The chemical potentials are bounded by the crystal's competing phases, calculated in our DFT code with r²SCAN at 0 K, and by O₂ at 1000 K and 1 bar, with free energies from CODATA and the NIST-JANAF tables. Any lower form of its own formula is ignored. These energies put the crystal 25 meV per atom above its competing phases of other formulas, which is within the functional's error, so it is taken as level with them, which narrows the chemical potentials' range or fixes them.", "p-type limit: 2.17 eV, counted from the valence-band top into the gap. With the Fermi level there, W on V (+) costs nothing. This is with chemical potentials, counted from the elements at 0 K, of −5.92 eV for V, −5.95 eV for W and −1.10 eV for O, in equilibrium with O₂ gas at 1000 K and 1 bar, solid V₂O₅ from our own calculations and solid WO₃ from the Materials Project. The limit depends on how stable solid V₂O₅ really is, for which only a predicted structure was used.", "In that growth, with the Fermi level at the valence-band top, the formation energies, in the order in which the donors would pin it, are −2.17 eV for W on V (+), −4.30 eV for the O vacancy (2+), −14.29 eV for V on O (7+), −15.22 eV for W on O (8+), −9.06 eV for interstitial V (5+), −10.62 eV for interstitial W (6+), −6.61 eV for V on O (5+) and −7.86 eV for W on O (6+). W on V (+) has 5 O at 1.70 to 2.02 Å, where V had 5 O at 1.58 to 1.98 Å.", "n-type limit: 0.12 eV, counted from the conduction-band bottom into the gap. With the Fermi level there, V on W (−) costs nothing. By HSE06's edges that is too near the edge to tell whether n-type doping is hindered. This is with chemical potentials, counted from the elements at 0 K, of −5.16 eV for V, −5.04 eV for W and −1.40 eV for O, in equilibrium with solid V₂O₅ from our own calculations, solid WO₃ from the Materials Project and solid V₆O₁₃ from the Materials Project. The limit depends on how stable solid V₂O₅ really is, for which only a predicted structure was used.", "In that growth, with the Fermi level at the conduction-band bottom, the formation energies, in the order in which the acceptors would pin it, are −0.12 eV for V on W (−), 3.24 eV for the V vacancy (5−), 4.68 eV for the W vacancy (6−), 1.75 eV for interstitial O (2−), 5.61 eV for the W vacancy (5−, spin 1/2), 6.91 eV for the W vacancy (4−, spin 1), 7.48 eV for O on W (4−), 5.68 eV for O on V (3−), 2.45 eV for interstitial O (−, spin 1/2), 7.56 eV for O on W (3−, spin 1/2), 8.02 eV for the W vacancy (3−, spin 3/2), 5.65 eV for O on V (2−, spin 1/2), 8.66 eV for O on W (2−), 9.45 eV for the W vacancy (2−, spin 2), 7.01 eV for O on V (−), 9.89 eV for O on W (−, spin 1/2) and 10.80 eV for the W vacancy (−, spin 1/2). Where a defect costs more at a greater charge, by these energies it never takes that charge with the Fermi level in the gap. V on W (−) has 5 O at 1.63 to 1.90 Å, where W had 5 O at 1.73 to 1.90 Å.", "O on V (+), O on W (2+) and O on W (+) are left out, since each doesn't hold that charge here, and takes electrons from the valence band or from distant atoms. V on O (+), V on O (3+), V on O (6+), W on O (2+), W on O (4+), W on O (7+), the V vacancy (4−), O on V (5−), O on V (4−), O on W (6−), O on W (5−), V on O (−), W on O (2−) and W on O (−) are left out, since each doesn't hold that charge here, and gives electrons to the conduction band or to distant atoms. Whether a defect holds a charge was tested only in PBEsol or r²SCAN, so a state that is left out might be held with the Fermi level between r²SCAN's band edge and HSE06's. The n-type limit lies beyond r²SCAN's own band edge, so such a state could pin the Fermi level sooner. One of the runs for O on W (6−) gave no usable energy, so a cheaper form may have been missed."]}, "run_times": {"this_property": ["Our DFT code, r²SCAN single point (11 atoms, 60 k-points): 7 s on 4 vCPUs (AMD EPYC).", "Our DFT code, HSE06 single point with band energies (11 atoms, 64 k-points, bands at 5 k-points): 89 s on 16 vCPUs (AMD EPYC).", "Our DFT code, r²SCAN single point with band energies (11 atoms, 189 k-points, bands at 4 k-points): 16 s on 4 vCPUs (AMD EPYC).", "Our DFT code, r²SCAN DFPT Γ-point phonons, permittivity and Born charges with their ground state (11 atoms, 100 k-points, further k-points of its own for the field's response): 35 s on 16 vCPUs (AMD EPYC).", "Our DFT code, r²SCAN DFPT Γ-point phonons with their ground state (11 atoms, 432 k-points): 59 s on 16 vCPUs (AMD EPYC).", "pydefect, finite-size charge corrections, 147 runs: 2 to 5 s each on 4 vCPUs, summing to 7.8 min.", "Its runs, timed or not, include those on the perfect crystal, and any on an element, but not those behind its hull of competing phases."]}}